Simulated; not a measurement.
{"formula": "TiNbCu2Ge4", "space_group": "P4mm", "property": "Bader charges", "method": {"name": "r²SCAN, with Bader's analysis of the density", "program": "our DFT code", "known_error": "In our tests on over 100 crystals, our DFT code's and VASP's mean charges of an element differed by 0.01 e in the median, and by about 0.3 e at most, in perchlorates, where our DFT code's match a calculation with all the electrons."}, "notes": ["Sites are numbered by element in the order of the structure's list, and are given only where an element's atoms differ by 0.05 e or more.", "A Bader charge is not an oxidation state: in a salt it's usually smaller, and in an alloy it also counts how the atoms share the space.", "Our own script averages the atoms' charges, and gives any maximum of the density on a bond between two like atoms of a non-metal or metalloid to those atoms.", "Electrons between the atoms, as in an electride, count as an atom's unless the density has a maximum there."], "values": {"mean_charges_e": {"Ti": 1.34, "Nb": 1.08, "Cu": -0.12, "Ge": -0.54}, "charges_of_unlike_sites_e": {"Ge1": -0.6, "Ge2": -0.69, "Ge3": -0.45}, "mean_basin_volumes_Å3": {"Ti": 10.5, "Nb": 14.6, "Cu": 12.3, "Ge": 17.5}}, "structure": {"cell": {"a": 3.664, "c": 8.931}, "sites": [["Ti", "1a", 0, 0, 0], ["Nb", "1b", 0.5, 0.5, 0.4597], ["Cu", "2c", 0.5, 0, 0.736], ["Ge", "1a", 0, 0, 0.5525], ["Ge", "1b", 0.5, 0.5, 0.9197], ["Ge", "2c", 0.5, 0, 0.2285]], "relaxed_in": "r²SCAN", "starting_structure": "a calculated one from the Open Quantum Materials Database"}, "ground_state": {"method": "r²SCAN", "program": "our DFT code", "energy_above_hull_meV_per_atom": 0, "magnetic_order": "none"}, "run_times": {"this_property": ["Our DFT code, r²SCAN single point with Bader charges (8 atoms, 726 k-points): 38 s on 4 vCPUs (AMD EPYC)."]}}